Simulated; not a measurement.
{"formula": "Zn4P6N12S", "space_group": "I-43m", "property": "effective masses", "method": {"name": "r²SCAN without spin–orbit coupling or phonons, as the bare bands' conductivity masses, averaged over each edge's carriers at 300 K", "program": "The DFT code and BoltzTraP2 26.3.1", "known_error": "In our tests against HSE06 with spin–orbit coupling, r²SCAN's mean masses were 8% off for the electrons of 12 semiconductors and 13% off for the holes of nine, which were mostly too light."}, "notes": ["The distance to the next band is the least at one k-point, among the states within 0.1 eV of the edge.", "The remaining notes are on the crystal's structure and ground state.", "The gap in r²SCAN is typically 20 to 30% too narrow, by our tests."], "structure": {"cell": {"a": 8.177}, "sites": [["Zn", "8c", 0.1658, 0.1658, 0.1658], ["P", "12d", 0.25, 0.5, 0], ["N", "24g", 0.1402, 0.1402, 0.41], ["S", "2a", 0, 0, 0]], "relaxed_in": "r²SCAN", "starting_structure": "a calculated one from the Materials Project"}, "values": {"electron_mass_mₑ": 0.86, "electron_density_of_states_mass_mₑ": 0.83, "effective_density_of_conduction_states_at_300_K_per_cm3": 1.9e+19, "conduction_bottom_at": "Γ", "distance_to_the_next_conduction_band_eV": 0.28, "hole_mass_mₑ": 2.8, "hole_density_of_states_mass_mₑ": 9.0, "effective_density_of_valence_states_at_300_K_per_cm3": 6.8e+20, "valence_top_at": "N", "distance_to_the_next_valence_band_eV": 0.0}, "ground_state": {"method": "r²SCAN", "program": "dft", "energy_above_hull_meV_per_atom": 0, "magnetic_order": "none"}, "run_times": {"this_property": ["r²SCAN single point with band energies, 2 runs (23 atoms, 32 k-points): 14 s (bands at 16 k-points) and 20 s (bands at 21 k-points) on 4 vCPUs (AMD EPYC).", "r²SCAN single point with band energies, 4 runs (23 atoms, 32 k-points): from 16 s (bands at 96 k-points) to 44 s (bands at 320 k-points) on 16 vCPUs (AMD EPYC), summing to 2.1 min.", "BoltzTraP2, band interpolation and Boltzmann transport (23 atoms, 10 bands, 334 irreducible k-points): 12 s on 4 vCPUs (AMD EPYC).", "Together these used 37 vCPU-minutes."]}}